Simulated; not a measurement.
{"formula": "CaCo2O4", "space_group": "Pnma", "property": "point defect", "of": {"defect": "La on Ca's site"}, "method": {"name": "DD-RSH-CAM supercell at one k-point, with the atoms held where r²SCAN left them after a search in PBEsol, and corrected for its size", "program": "VASP 6.6.1, with our DFT code for the band gap and the permittivities, and pydefect 0.10.1 for the correction", "known_error": "Seventeen donors' levels were 0.19 eV from measured ones on average, but the six deeper than 0.1 eV were 0.4 off and the worst 1.7."}, "notes": ["Charges from +1 to −1 were calculated, in a supercell of 112 atoms whose images lie 10.5 Å apart. There, at one mean-value k-point, away from Γ, VASP relaxed ten defect structures with PBEsol, and then, with r²SCAN, the best at each charge that the defect held. A relaxation stops, often at its first step in the second functional, once it is predicted to gain under 4 meV more in the first or 8 meV in the second, and that gain is counted. One that runs out of steps may have up to 50 meV left. The size correction (after Kumagai and Oba) uses a static permittivity of 11.4 to 11.6 by axis.", "Only the nearest neighbours are listed, so longer bonds may be left out. The host's Co may turn high-spin beside a defect, which wasn't sought, so lower states may have been missed.", "The remaining notes are on the crystal's structure and ground state.", "A real form can lie above another if it is made at high pressure or temperature. DFT can also misrank two forms, as r²SCAN puts rutile above anatase, and hcp Co above bcc.", "The gap in r²SCAN is typically 20 to 30% too narrow, by our tests."], "caution": "Some of these results are doubtful; see the notes after them.", "structure": {"cell": {"a": 8.763, "b": 2.899, "c": 10.244}, "sites": [["Ca", "4c", 0.2385, 0.25, 0.1638], ["Co", "4c", 0.056, 0.25, 0.3883], ["Co", "4c", 0.0844, 0.25, 0.9024], ["O", "4c", 0.0804, 0.25, 0.5719], ["O", "4c", 0.3026, 0.25, 0.8453], ["O", "4c", 0.3862, 0.25, 0.5235], ["O", "4c", 0.4681, 0.25, 0.288]], "relaxed_in": "r²SCAN", "starting_structure": "a calculated one from the Materials Project"}, "values": {"host_band_gap_eV": 5.36, "stable_charges": [1, 0], "further_charges_may_be_stable": true, "transition_levels": [{"charges": "+1/0", "above_valence_band_eV": 2.74, "below_conduction_band_eV": 2.62}]}, "ground_state": {"method": "r²SCAN", "program": "our DFT code", "energy_above_hull_meV_per_atom": 34, "magnetic_order": "none"}, "notes_on_the_results": {"notes": ["VASP then ran DD-RSH-CAM on three of the defect's structures and on the perfect cell, with the atoms held. Those are the states that were stable in r²SCAN or might become so, with any other spin that lay lowest in PBEsol but that neither of the two could hold, and the hybrid hasn't tested any other charge. The valence-band top is the perfect cell's highest level, moved by r²SCAN's step from its k-point to the true top, and the gap of 5.4 eV is DD-RSH-CAM's by our DFT code. DD-RSH-CAM's share of exact exchange falls from 100% at short range to 13% at long range, which is the inverse of the crystal's electronic permittivity, and is half way between at 0.3 Å. Where a band edge is made of d levels whose shell isn't full, DD-RSH-CAM's gap can be far too wide: by 1 to 3 eV in the monoxides from MnO to NiO (Liu et al., 2020, J. Phys.: Condens. Matter 32, 015502). In our tests it is 0.7 eV too wide in TiO₂, whose shell is empty, and in LiCoO₂, whose cobalt has no moment, it is 6.5 eV where HSE06 gives 4.2.", "As the Fermi level rises through the gap, the defect's charge goes from +1 to 0. (+1/0) lies 2.74 eV above the valence-band top and 2.62 eV below the conduction-band bottom. No negative state was found to be stable in the gap.", "Counting from the valence-band top, the study from r²SCAN's energies, in HSE06's gap of 3.6 eV, has (+1/0) at 2.51 eV. That puts (+1/0) 1.05 eV below HSE06's conduction-band bottom.", "At a charge of +1, it has 8 O at 2.35 to 2.48 Å and 1 Co at 2.86 Å, where Ca had 8 O at 2.32 to 2.42 Å and 1 Co at 2.80 Å. At a charge of 0, with one unpaired electron and 84% of the atoms' spin on one Co, it has 8 O at 2.37 to 2.52 Å and 2 Co at 2.88 Å, where Ca had 8 O at 2.32 to 2.42 Å and 2 Co at 2.80 to 2.83 Å.", "At a charge of 0, DD-RSH-CAM leaves a force of 1.5 eV/Å, net of any in the perfect cell, on an atom, so that state might gain up to some tenths of an eV by relaxing.", "Where La has a partly filled d or f shell, its levels are less sure, since its structures and spins come from semilocal functionals, and a hybrid too can misplace such a shell. At a charge of −1 the extra electrons spread widely from each of the search's usual starting structures that settled in PBEsol, whose conduction band lies too low. So four distorted starting structures were relaxed again at a k-point where that band lies 0.07 eV higher. None gave a settled structure with those electrons localised in the gap. A DX centre isn't ruled out.", "The remaining notes are on the crystal's structure and ground state.", "The crystal lies 34 meV per atom above another structure of this formula, one from the Materials Project in space group Pmmn."]}, "run_times": {"this_property": ["Our DFT code, r²SCAN DFPT permittivity and Born charges with their ground state (28 atoms, 108 k-points, further k-points of its own for the field's response): 45 s on 16 vCPUs (AMD EPYC).", "Our DFT code, RPA@r²SCAN dielectric matrix at one q-point with its ground state (28 atoms, 3 k-points, 1,086 empty bands, 150 eV screening cutoff): 43 s on 16 vCPUs (Intel Xeon).", "Our DFT code, DD-RSH-CAM single point (28 atoms, 81 k-points): 7.0 min on 16 vCPUs (Intel Xeon).", "Our DFT code, DD-RSH-CAM's screened stand-in single point with band energies (28 atoms, 81 k-points, bands at 4 k-points): 9.3 min on 16 vCPUs (Intel Xeon).", "Our DFT code, r²SCAN single point (28 atoms, 40 k-points): 13 s on 4 vCPUs (AMD EPYC).", "Our DFT code, HSE06 single point with band energies (28 atoms, 81 k-points, bands at 4 k-points): 5.1 min on 16 vCPUs (AMD EPYC).", "Our DFT code, r²SCAN single point with band energies (28 atoms, 108 k-points, bands at 4 k-points): 30 s on 4 vCPUs (AMD EPYC).", "Our DFT code, r²SCAN DFPT Γ-point phonons, permittivity and Born charges with their ground state (28 atoms, 108 k-points, further k-points of its own for the field's response): 1.9 min on 16 vCPUs (AMD EPYC).", "pydefect, finite-size charge corrections, 12 runs: 2 to 4 s each on 4 vCPUs (AMD EPYC), summing to 36 s.", "Its runs, timed or not, include those on the perfect crystal, and the semilocal search for the defect's structures."]}}